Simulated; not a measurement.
{"material": "Ni₂B on 4H-SiC(0001)", "family": "contacts to silicon carbide", "design": {"semiconductor": "4H-SiC", "face": "(0001)", "contact": "Ni2B"}, "name": "Ni₂B on 4H-SiC(0001)", "semiconductor": "4H-SiC", "semiconductor_face": "(0001)", "contact": "Ni2B", "contact_structure": "relaxed from COD 1511265", "contact_space_group": "I4/mcm", "spin": "none, so any magnetic order is left out", "terminating_element": null, "segregated_element": null, "method": "Periodic cells of alternating semiconductor and contact, each with two interfaces and its own orientation of the contact, which takes the strain. The learned potential PET-MAD chose each cell's endings and arrangement. Our DFT code then relaxed all but the semiconductor's middle in r²SCAN (PAW, 480 eV). A barrier joins r²SCAN's Fermi level to the bulk's HSE06 band edges through the electrostatic potential in that middle, with spin–orbit coupling in the valence edge. It is the named face's, and the interface energy is the mean of that face's and the opposite one's. The interface energy is against the bulk semiconductor and the strained contact, whose strain energy is the learned potential's, at the chemical potentials given, which are in the middle of any range that is left free, and against the pure element for any added atoms. That with no reservoir has each cell at the potentials that favour it least, of those that the two crystals allow. A relaxation has settled once its forces are under 0.12 eV/Å and the next step promises under 0.03 eV, or once they are under 0.35 eV/Å and two steps have gained under 0.03 eV.", "check_against_measurements": {"summary": "This method failed its comparison with measurements on such contacts. Against 8 published barriers of cleanly laid or reacted contacts on bare 6H-SiC, it was 0.39 eV off (root mean square), and 0.18 eV too high on average. Seven more, on oxygen-covered 3C-SiC, were 0.71 eV too low. Over all 15, the difference between two contacts was 0.51 eV off, which is worse than the 0.41 eV of predicting none, and had the right sign in only 12 of 23 pairs that differ by 0.2 eV or more. Most compounds, and interface energies, are unchecked. The calculated gaps are 0.11 to 0.14 eV under the measured ones in Hara's thesis (Kyoto University). So these values are this method's, and aren't known to be a real contact's.", "properties": {}}, "notes": ["on this polar face the barrier is rough, as the potential's slope in the semiconductor's middle is followed in a straight line to the face", "every interface is clean and at 0 K; the search lets the outer 3 to 4 Å of each crystal mix, which for a reactive metal can take up most or all of the contact, as that may be only 11 Å thick", "the search is short and can miss the lowest arrangement, and the barriers have no image lowering or band bending", "the k-mesh is shifted to leave out the zone's centre, so states at a band's very edge aren't sampled; a negative barrier means that the Fermi level lies in the band, and its size is rough", "VASP supplied the band edges' small steps from the k-mesh to the true extrema, and the spin–orbit shift", "the search could add or remove outer atoms, so the element that meets the contact needn't be the one that usually ends this face"], "electron_barrier_eV": 1.16, "hole_barrier_eV": 1.98, "hse06_band_gap_eV": 3.14, "interface_energy_J_per_m2": 1.77, "interface_energy_with_no_reservoir_J_per_m2": 2.25, "values_are": "means over the cells", "cells_without_a_result": 0, "barrier_standard_error_eV": 0.34, "barrier_standard_error_is": "from these cells' scatter", "chemical_potentials_against_the_elements_eV": {"Si": -0.36, "C": -0.36, "Ni": -0.22, "B": -0.43}, "cells": [{"contact_face": "(110)", "contact_strains_percent": [1.1, -3.5], "area_angstrom2": 57.4, "formula": "C56B32Ni69Si63", "electron_barrier_eV": 0.82, "hole_barrier_eV": 2.32, "interface_energy_J_per_m2": 1.7, "rough_electron_barrier_at_the_opposite_face_eV": 1.42, "k_mesh": [4, 4, 1], "largest_force_eV_per_angstrom": 0.067, "relaxation_settled": true, "thickest_mixed_layer_angstrom": 0.0, "contact_atoms": 101, "contact_atoms_over_3.6_angstrom_from_the_semiconductors": 65, "structure_from_the_learned_potential": {"lattice_angstrom": [[-1.538, 7.991, 0.0], [-6.152, -5.327, 0.0], [-2.151, -4.428, 37.156]], "species": ["Ni", "Ni", "Ni", "Ni", "B", "B", "B", "B", "B", "B", "B", "B", "Ni", "Ni", "Ni", "Ni", "Ni", "Ni", "Ni", "Ni", "Ni", "Ni", "Ni", "Si", "Si", "Si", "Si", "Si", "Si", "Si", "C", "C", "C", "C", "C", "C", "C", "Si", "Si", "Si", "Si", "Si", "Si", "Si", "C", "C", "C", "C", "C", "C", "C", "Si", "Si", "Si", "Si", "Si", "Si", "Si", "C", "C", "C", "C", "C", "C", "C", "Si", "Si", "Si", "Si", "Si", "Si", "Si", "C", "C", "C", "C", "C", "C", "C", "Si", "Si", "Si", "Si", "Si", "Si", "Si", "C", "C", "C", "C", "C", "C", "C", "Si", "Si", "Si", "Si", "Si", "Si", "Si", "C", "C", "C", "C", "C", "C", "C", "Si", "Si", "Si", "Si", "Si", "Si", "Si", "C", "C", "C", "C", "C", "C", "C", "Si", "Si", "Si", "Si", "Si", "Si", "Si", "C", "C", "C", "C", "C", "C", "C", "Si", "Si", "Si", "Si", "Si", "Si", "Si", "Ni", "Ni", "Ni", "Ni", "Ni", "Ni", "Ni", "Ni", "Ni", "Ni", "B", "B", "B", "B", "B", "B", "B", "B", "Ni", "Ni", "Ni", "Ni", "Ni", "Ni", "Ni", "Ni", "Ni", "Ni", "Ni", "Ni", "Ni", "Ni", "Ni", "Ni", "B", "B", "B", "B", "B", "B", "B", "B", "Ni", "Ni", "Ni", "Ni", "Ni", "Ni", "Ni", "Ni", "Ni", "Ni", "Ni", "Ni", "Ni", "Ni", "Ni", "Ni", "B", "B", "B", "B", "B", "B", "B", "B", "Ni", "Ni", "Ni", "Ni", "Ni", "Ni", "Ni", "Ni", "Ni", "Ni", "Ni", "Ni"], "cartesian_positions_angstrom": [[-2.828, -1.588, -13.508], [-3.582, 2.345, -13.491], [-6.705, -0.302, -13.48], [-5.949, -4.256, -13.472], [-2.468, 5.721, -13.002], [-2.06, 3.745, -12.966], [-1.344, -0.289, -12.951], [-5.544, 3.02, -12.942], [-5.166, 1.036, -12.908], [-4.381, -2.929, -12.898], [-4.766, -0.96, -12.868], [-1.701, 1.742, -12.863], [-4.003, 4.349, -12.345], [-7.139, 1.742, -12.238], [-3.29, 0.361, -12.202], [-6.233, -2.286, -12.128], [-5.809, -0.039, -11.143], [-4.653, 2.158, -11.145], [-3.678, -1.896, -11.144], [-4.76, -4.114, -11.104], [-1.093, 0.683, -11.11], [-2.331, 2.958, -11.093], [-2.457, 5.577, -10.914], [-4.307, 4.315, -9.951], [-6.504, 1.796, -9.916], [-6.272, -3.22, -9.737], [-1.934, -0.864, -9.729], [-3.023, 1.384, -9.703], [-1.147, 4.298, -9.696], [-4.427, -0.606, -9.588], [-4.562, 4.414, -7.98], [-6.217, 1.781, -7.97], [-6.159, -3.522, -7.855], [-1.578, -0.897, -7.854], [-1.493, 4.439, -7.836], [-3.063, 1.758, -7.839], [-4.622, -0.883, -7.772], [-6.14, 3.556, -7.335], [-3.049, 3.541, -7.273], [-1.561, 6.216, -7.261], [-4.641, 0.919, -7.24], [-3.078, -1.812, -7.237], [-1.534, 0.878, -7.219], [-6.145, -1.775, -7.171], [-1.534, 0.883, -5.337], [-3.07, 3.554, -5.368], [-6.15, -1.779, -5.307], [-1.54, 6.221, -5.362], [-3.077, -1.793, -5.347], [-4.628, 0.903, -5.348], [-6.143, 3.551, -5.402], [-6.143, -3.56, -4.722], [-1.541, 4.444, -4.72], [-4.611, -0.884, -4.718], [-6.159, 1.785, -4.728], [-1.54, -0.894, -4.721], [-3.076, 1.781, -4.726], [-4.612, 4.428, -4.729], [-6.152, -3.552, -2.836], [-1.538, 4.44, -2.836], [-4.614, -0.888, -2.836], [-6.152, 1.776, -2.836], [-1.538, -0.888, -2.836], [-3.076, 1.776, -2.836], [-4.614, 4.44, -2.836], [-4.614, -2.664, -2.205], [-6.152, 0.0, -2.205], [-3.076, 0.0, -2.205], [-4.614, 2.664, -2.205], [0.0, 0.0, -2.205], [-1.538, 2.664, -2.205], [-3.076, 5.327, -2.205], [-4.614, -2.664, -0.312], [-6.152, 0.0, -0.312], [-3.076, 0.0, -0.312], [-4.614, 2.664, -0.312], [0.0, 0.0, -0.312], [-1.538, 2.664, -0.312], [-3.076, 5.327, -0.312], [-6.152, -3.552, 0.312], [-1.538, 4.44, 0.312], [-4.614, -0.888, 0.312], [-6.152, 1.776, 0.312], [-1.538, -0.888, 0.312], [-3.076, 1.776, 0.312], [-4.614, 4.44, 0.312], [-6.152, -3.552, 2.199], [-1.538, 4.44, 2.199], [-4.614, -0.888, 2.199], [-6.152, 1.776, 2.199], [-1.538, -0.888, 2.199], [-3.076, 1.776, 2.199], [-4.614, 4.44, 2.199], [-1.538, 0.888, 2.83], [-3.076, 3.552, 2.83], [-6.152, -1.776, 2.83], [-1.538, 6.215, 2.83], [-3.076, -1.776, 2.83], [-4.614, 0.888, 2.83], [-6.152, 3.552, 2.83], [-1.538, 0.889, 4.74], [-3.08, 3.548, 4.726], [-6.149, -1.776, 4.733], [-1.539, 6.216, 4.733], [-3.068, -1.777, 4.726], [-4.612, 0.891, 4.733], [-6.153, 3.559, 4.725], [-6.15, -3.551, 5.356], [-1.547, 4.432, 5.335], [-4.6, -0.89, 5.336], [-6.153, 1.789, 5.336], [-1.539, -0.887, 5.356], [-3.075, 1.778, 5.358], [-4.614, 4.439, 5.344], [-6.158, 1.799, 7.227], [-4.589, -0.889, 7.229], [-1.552, 4.423, 7.227], [-4.615, 4.439, 7.246], [-6.142, -3.556, 7.266], [-1.548, -0.889, 7.268], [-3.073, 1.79, 7.271], [-6.151, 0.002, 7.745], [-3.086, 5.318, 7.871], [-4.601, -2.661, 7.874], [-4.619, 2.676, 7.882], [-1.556, 7.984, 7.89], [-1.518, 2.65, 7.894], [-3.072, 0.027, 7.898], [-6.154, 0.001, 9.579], [-4.59, -2.658, 9.792], [-3.095, 5.302, 9.794], [-4.63, 2.687, 9.803], [-0.053, -0.035, 9.825], [-1.48, 2.633, 9.827], [-3.074, 0.068, 9.837], [-1.452, 4.452, 10.243], [-4.67, -0.806, 10.258], [-6.198, 1.688, 10.265], [-4.615, 4.448, 10.492], [-6.043, -3.623, 10.51], [-1.638, -0.942, 10.515], [-3.061, 1.898, 10.533], [-5.11, 2.5, 11.948], [-4.461, -2.163, 11.957], [-0.928, 3.027, 11.96], [-3.778, 0.312, 11.987], [-1.529, 7.16, 12.011], [-2.58, 4.876, 12.025], [-6.152, -0.039, 12.879], [-2.267, -1.325, 12.945], [-5.468, -4.048, 12.958], [-3.04, 2.591, 13.013], [-4.604, 1.285, 13.625], [-4.214, -0.79, 13.642], [-1.921, 5.976, 13.649], [-1.587, 4.005, 13.647], [-1.174, 1.912, 13.71], [-0.799, -0.01, 13.716], [-5.01, 3.327, 13.761], [-3.835, -2.71, 13.769], [-5.788, -2.026, 14.229], [-6.504, 1.957, 14.237], [-2.68, 0.609, 14.28], [-3.51, 4.62, 14.295], [-5.788, 4.173, 15.466], [-2.699, 6.839, 15.436], [-5.004, 0.173, 15.379], [-1.936, 2.849, 15.426], [-3.448, -1.591, 15.456], [-0.382, 1.074, 15.452], [-4.223, 2.393, 15.443], [-1.151, 5.07, 15.394], [-3.46, 4.62, 16.623], [-6.54, 1.954, 16.591], [-2.695, 0.624, 16.612], [-5.774, -2.038, 16.587], [-3.85, -2.698, 17.21], [-0.773, -0.047, 17.202], [-4.624, 1.275, 17.184], [-1.54, 3.956, 17.187], [-4.998, 3.276, 17.206], [-1.923, 5.948, 17.19], [-4.245, -0.699, 17.189], [-1.163, 1.964, 17.199], [-5.386, -4.037, 17.789], [-2.31, -1.372, 17.795], [-6.158, -0.044, 17.778], [-3.078, 2.619, 17.792], [-5.392, 2.174, 18.954], [-2.312, 4.839, 18.963], [-4.623, -1.82, 18.958], [-1.543, 0.843, 18.964], [-4.613, 4.397, 18.966], [-1.539, 7.059, 18.961], [-3.844, 0.4, 18.957], [-0.77, 3.064, 18.961], [-3.077, 2.622, 20.133], [-6.155, -0.048, 20.124], [-2.307, -1.379, 20.138], [-5.389, -4.038, 20.132], [-5.009, 3.294, 20.716], [-1.929, 5.947, 20.729], [-4.226, -0.72, 20.714], [-1.156, 1.95, 20.73], [-4.617, 1.289, 20.706], [-1.545, 3.95, 20.727], [-3.85, -2.706, 20.724], [-0.776, -0.048, 20.733], [-6.543, 1.951, 21.306], [-3.462, 4.617, 21.33], [-5.772, -2.042, 21.32], [-2.692, 0.621, 21.319], [-5.007, 0.172, 22.446], [-1.937, 2.83, 22.502], [-5.78, 4.178, 22.485], [-2.699, 6.831, 22.511], [-4.227, 2.404, 22.458], [-1.153, 5.055, 22.486], [-3.448, -1.6, 22.5], [-0.382, 1.06, 22.496]]}, "structure_relaxed_in_r2scan": {"lattice_angstrom": [[-1.538, 7.991, 0.0], [-6.152, -5.327, 0.0], [-2.203, -4.393, 37.122]], "species": ["Ni", "Ni", "Ni", "Ni", "B", "B", "B", "B", "B", "B", "B", "B", "Ni", "Ni", "Ni", "Ni", "Ni", "Ni", "Ni", "Ni", "Ni", "Ni", "Ni", "Si", "Si", "Si", "Si", "Si", "Si", "Si", "C", "C", "C", "C", "C", "C", "C", "Si", "Si", "Si", "Si", "Si", "Si", "Si", "C", "C", "C", "C", "C", "C", "C", "Si", "Si", "Si", "Si", "Si", "Si", "Si", "C", "C", "C", "C", "C", "C", "C", "Si", "Si", "Si", "Si", "Si", "Si", "Si", "C", "C", "C", "C", "C", "C", "C", "Si", "Si", "Si", "Si", "Si", "Si", "Si", "C", "C", "C", "C", "C", "C", "C", "Si", "Si", "Si", "Si", "Si", "Si", "Si", "C", "C", "C", "C", "C", "C", "C", "Si", "Si", "Si", "Si", "Si", "Si", "Si", "C", "C", "C", "C", "C", "C", "C", "Si", "Si", "Si", "Si", "Si", "Si", "Si", "C", "C", "C", "C", "C", "C", "C", "Si", "Si", "Si", "Si", "Si", "Si", "Si", "Ni", "Ni", "Ni", "Ni", "Ni", "Ni", "Ni", "Ni", "Ni", "Ni", "B", "B", "B", "B", "B", "B", "B", "B", "Ni", "Ni", "Ni", "Ni", "Ni", "Ni", "Ni", "Ni", "Ni", "Ni", "Ni", "Ni", "Ni", "Ni", "Ni", "Ni", "B", "B", "B", "B", "B", "B", "B", "B", "Ni", "Ni", "Ni", "Ni", "Ni", "Ni", "Ni", "Ni", "Ni", "Ni", "Ni", "Ni", "Ni", "Ni", "Ni", "Ni", "B", "B", "B", "B", "B", "B", "B", "B", "Ni", "Ni", "Ni", "Ni", "Ni", "Ni", "Ni", "Ni", "Ni", "Ni", "Ni", "Ni"], "cartesian_positions_angstrom": [[-2.764, -1.618, -13.479], [-3.536, 2.331, -13.466], [-6.665, -0.356, -13.465], [-5.901, -4.275, -13.456], [-2.406, 5.685, -12.995], [-2.023, 3.694, -12.953], [-1.261, -0.326, -12.952], [-5.483, 3.012, -12.94], [-5.107, 0.988, -12.896], [-4.329, -2.951, -12.892], [-4.723, -0.979, -12.864], [-1.65, 1.704, -12.873], [-3.958, 4.331, -12.312], [-7.017, 1.709, -12.282], [-3.213, 0.353, -12.212], [-6.222, -2.332, -12.122], [-5.749, -0.092, -11.128], [-4.63, 2.14, -11.133], [-3.692, -1.9, -11.134], [-4.756, -4.135, -11.103], [-1.035, 0.569, -11.092], [-2.295, 2.952, -11.036], [-2.447, 5.699, -10.915], [-4.318, 4.315, -9.958], [-6.545, 1.77, -9.952], [-6.325, -3.206, -9.787], [-1.987, -0.855, -9.676], [-3.023, 1.373, -9.692], [-1.201, 4.384, -9.682], [-4.417, -0.619, -9.552], [-4.566, 4.42, -7.988], [-6.236, 1.782, -7.99], [-6.18, -3.493, -7.893], [-1.594, -0.89, -7.83], [-1.502, 4.448, -7.83], [-3.075, 1.759, -7.832], [-4.626, -0.88, -7.749], [-6.157, 3.564, -7.369], [-3.06, 3.546, -7.276], [-1.571, 6.227, -7.26], [-4.654, 0.923, -7.238], [-3.084, -1.808, -7.216], [-1.546, 0.89, -7.219], [-6.157, -1.764, -7.173], [-1.536, 0.889, -5.334], [-3.076, 3.558, -5.364], [-6.156, -1.775, -5.307], [-1.544, 6.223, -5.357], [-3.082, -1.791, -5.331], [-4.634, 0.908, -5.343], [-6.152, 3.557, -5.413], [-6.145, -3.555, -4.726], [-1.545, 4.446, -4.723], [-4.618, -0.882, -4.72], [-6.164, 1.792, -4.735], [-1.541, -0.89, -4.724], [-3.08, 1.785, -4.73], [-4.62, 4.429, -4.733], [-6.152, -3.552, -2.836], [-1.538, 4.44, -2.836], [-4.614, -0.888, -2.836], [-6.152, 1.776, -2.836], [-1.538, -0.888, -2.836], [-3.076, 1.776, -2.836], [-4.614, 4.44, -2.836], [-4.614, -2.664, -2.205], [-6.152, 0.0, -2.205], [-3.076, 0.0, -2.205], [-4.614, 2.664, -2.205], [0.0, 0.0, -2.205], [-1.538, 2.664, -2.205], [-3.076, 5.327, -2.205], [-4.614, -2.664, -0.312], [-6.152, 0.0, -0.312], [-3.076, 0.0, -0.312], [-4.614, 2.664, -0.312], [0.0, 0.0, -0.312], [-1.538, 2.664, -0.312], [-3.076, 5.327, -0.312], [-6.152, -3.552, 0.312], [-1.538, 4.44, 0.312], [-4.614, -0.888, 0.312], [-6.152, 1.776, 0.312], [-1.538, -0.888, 0.312], [-3.076, 1.776, 0.312], [-4.614, 4.44, 0.312], [-6.152, -3.552, 2.199], [-1.538, 4.44, 2.199], [-4.614, -0.888, 2.199], [-6.152, 1.776, 2.199], [-1.538, -0.888, 2.199], [-3.076, 1.776, 2.199], [-4.614, 4.44, 2.199], [-1.538, 0.888, 2.83], [-3.076, 3.552, 2.83], [-6.152, -1.776, 2.83], [-1.538, 6.215, 2.83], [-3.076, -1.776, 2.83], [-4.614, 0.888, 2.83], [-6.152, 3.552, 2.83], [-1.54, 0.889, 4.739], [-3.083, 3.548, 4.722], [-6.15, -1.775, 4.73], [-1.542, 6.216, 4.731], [-3.071, -1.779, 4.722], [-4.613, 0.892, 4.73], [-6.154, 3.56, 4.72], [-6.151, -3.551, 5.356], [-1.549, 4.431, 5.337], [-4.601, -0.889, 5.337], [-6.156, 1.79, 5.335], [-1.544, -0.889, 5.36], [-3.077, 1.78, 5.363], [-4.616, 4.439, 5.346], [-6.162, 1.797, 7.217], [-4.594, -0.885, 7.222], [-1.554, 4.424, 7.221], [-4.619, 4.438, 7.241], [-6.144, -3.555, 7.258], [-1.556, -0.893, 7.267], [-3.077, 1.79, 7.272], [-6.155, 0.003, 7.745], [-3.087, 5.312, 7.876], [-4.604, -2.656, 7.871], [-4.627, 2.674, 7.885], [-1.562, 7.982, 7.886], [-1.517, 2.653, 7.9], [-3.077, 0.029, 7.909], [-6.157, 0.007, 9.569], [-4.597, -2.647, 9.772], [-3.094, 5.3, 9.788], [-4.639, 2.686, 9.793], [-0.052, -0.024, 9.793], [-1.488, 2.642, 9.815], [-3.071, 0.065, 9.837], [-1.444, 4.457, 10.268], [-4.68, -0.796, 10.276], [-6.218, 1.688, 10.279], [-4.628, 4.453, 10.474], [-6.041, -3.619, 10.503], [-1.626, -0.948, 10.528], [-3.071, 1.906, 10.536], [-5.126, 2.494, 11.957], [-4.45, -2.145, 11.976], [-0.928, 2.99, 11.979], [-3.763, 0.315, 12.007], [-1.538, 7.158, 12.058], [-2.529, 4.869, 12.07], [-6.141, -0.043, 12.874], [-2.249, -1.335, 12.965], [-5.467, -4.043, 12.954], [-3.044, 2.58, 13.006], [-4.605, 1.292, 13.646], [-4.205, -0.792, 13.659], [-1.895, 5.971, 13.687], [-1.553, 3.957, 13.681], [-1.159, 1.936, 13.739], [-0.788, -0.003, 13.746], [-5.006, 3.314, 13.771], [-3.831, -2.732, 13.777], [-5.769, -2.026, 14.249], [-6.499, 1.952, 14.256], [-2.669, 0.614, 14.282], [-3.499, 4.605, 14.289], [-5.78, 4.169, 15.472], [-2.69, 6.828, 15.429], [-5.001, 0.165, 15.38], [-1.923, 2.848, 15.435], [-3.443, -1.593, 15.441], [-0.376, 1.068, 15.463], [-4.221, 2.386, 15.436], [-1.138, 5.066, 15.399], [-3.456, 4.61, 16.623], [-6.536, 1.95, 16.602], [-2.692, 0.624, 16.616], [-5.767, -2.042, 16.596], [-3.842, -2.704, 17.206], [-0.771, -0.053, 17.202], [-4.617, 1.279, 17.183], [-1.535, 3.952, 17.19], [-4.992, 3.272, 17.212], [-1.92, 5.943, 17.198], [-4.231, -0.706, 17.192], [-1.157, 1.959, 17.207], [-5.383, -4.04, 17.784], [-2.306, -1.376, 17.782], [-6.15, -0.048, 17.767], [-3.074, 2.617, 17.789], [-5.39, 2.169, 18.952], [-2.308, 4.836, 18.961], [-4.623, -1.824, 18.95], [-1.541, 0.839, 18.961], [-4.609, 4.399, 18.958], [-1.534, 7.06, 18.955], [-3.84, 0.403, 18.949], [-0.767, 3.066, 18.958], [-3.075, 2.62, 20.126], [-6.149, -0.046, 20.112], [-2.304, -1.379, 20.125], [-5.39, -4.039, 20.125], [-5.004, 3.291, 20.7], [-1.925, 5.946, 20.715], [-4.225, -0.714, 20.693], [-1.152, 1.954, 20.716], [-4.614, 1.287, 20.695], [-1.538, 3.955, 20.719], [-3.846, -2.712, 20.708], [-0.771, -0.048, 20.721], [-6.541, 1.951, 21.303], [-3.459, 4.616, 21.315], [-5.769, -2.039, 21.31], [-2.687, 0.62, 21.307], [-5.003, 0.174, 22.436], [-1.923, 2.836, 22.474], [-5.778, 4.175, 22.462], [-2.704, 6.837, 22.501], [-4.219, 2.407, 22.44], [-1.151, 5.068, 22.465], [-3.453, -1.602, 22.464], [-0.378, 1.061, 22.482]]}}, {"contact_face": "(112)", "contact_strains_percent": [1.1, -0.1], "area_angstrom2": 57.4, "formula": "C56B25Ni54Si63", "electron_barrier_eV": 1.49, "hole_barrier_eV": 1.64, "interface_energy_J_per_m2": 1.83, "rough_electron_barrier_at_the_opposite_face_eV": 1.5, "k_mesh": [4, 4, 1], "largest_force_eV_per_angstrom": 0.101, "relaxation_settled": true, "thickest_mixed_layer_angstrom": 0.0, "contact_atoms": 79, "contact_atoms_over_3.6_angstrom_from_the_semiconductors": 48, "structure_from_the_learned_potential": {"lattice_angstrom": [[-1.538, 7.991, 0.0], [-6.152, -5.327, 0.0], [-3.066, -2.857, 34.258]], "species": ["Ni", "Ni", "Ni", "Ni", "B", "B", "B", "B", "Ni", "Ni", "Ni", "Ni", "Ni", "Ni", "Ni", "Ni", "Ni", "Ni", "Ni", "B", "Si", "Si", "Si", "Si", "Si", "Si", "Si", "C", "C", "C", "C", "C", "C", "C", "Si", "Si", "Si", "Si", "Si", "Si", "Si", "C", "C", "C", "C", "C", "C", "C", "Si", "Si", "Si", "Si", "Si", "Si", "Si", "C", "C", "C", "C", "C", "C", "C", "Si", "Si", "Si", "Si", "Si", "Si", "Si", "C", "C", "C", "C", "C", "C", "C", "Si", "Si", "Si", "Si", "Si", "Si", "Si", "C", "C", "C", "C", "C", "C", "C", "Si", "Si", "Si", "Si", "Si", "Si", "Si", "C", "C", "C", "C", "C", "C", "C", "Si", "Si", "Si", "Si", "Si", "Si", "Si", "C", "C", "C", "C", "C", "C", "C", "Si", "Si", "Si", "Si", "Si", "Si", "Si", "C", "C", "C", "C", "C", "C", "C", "Si", "Si", "Si", "Si", "Si", "Si", "Si", "Ni", "Ni", "Ni", "Ni", "Ni", "Ni", "Ni", "B", "B", "B", "B", "Ni", "Ni", "Ni", "Ni", "B", "Ni", "B", "Ni", "B", "Ni", "Ni", "B", "Ni", "Ni", "Ni", "Ni", "B", "B", "Ni", "Ni", "Ni", "Ni", "B", "B", "Ni", "Ni", "Ni", "Ni", "B", "B", "Ni", "Ni", "Ni", "Ni", "B", "B", "Ni", "Ni", "Ni", "Ni", "B", "B", "Ni", "Ni", "Ni", "Ni", "B", "B"], "cartesian_positions_angstrom": [[-4.846, -3.449, -13.716], [-1.768, -0.812, -13.578], [-3.395, 2.418, -13.172], [-6.248, -0.057, -13.161], [-2.066, 5.798, -12.798], [-6.049, -2.1, -12.763], [-3.029, 0.516, -12.729], [-5.206, 3.19, -12.681], [-7.088, 2.304, -12.678], [-4.065, 4.918, -12.67], [-1.015, 1.469, -12.539], [-4.116, -1.264, -12.52], [-1.856, 3.923, -12.184], [-4.608, 0.823, -11.244], [-4.756, -3.766, -11.164], [-2.243, 0.159, -10.932], [-4.026, 3.209, -10.93], [-1.216, 6.002, -10.931], [-6.011, -1.548, -10.879], [-0.175, 0.061, -10.891], [-5.966, 2.101, -9.901], [-4.137, -0.938, -9.85], [-1.899, 4.169, -9.826], [-0.423, 1.856, -9.792], [-2.969, 1.809, -9.668], [-4.623, 4.806, -9.634], [-2.995, 6.606, -9.634], [-6.121, 1.823, -7.96], [-4.553, -0.872, -7.921], [-6.198, -3.564, -7.91], [-1.581, 4.401, -7.9], [-3.085, 1.766, -7.811], [-1.505, -0.927, -7.814], [-4.642, 4.469, -7.786], [-6.146, -1.774, -7.331], [-1.492, 6.194, -7.283], [-4.624, 0.891, -7.272], [-6.182, 3.566, -7.261], [-1.539, 0.865, -7.224], [-3.098, 3.551, -7.201], [-3.067, -1.762, -7.169], [-1.538, 0.88, -5.34], [-3.08, 3.551, -5.325], [-6.144, -1.774, -5.398], [-1.518, 6.208, -5.372], [-3.075, -1.767, -5.307], [-4.624, 0.888, -5.366], [-6.165, 3.551, -5.359], [-6.154, -3.545, -4.731], [-1.527, 4.436, -4.733], [-4.622, -0.884, -4.724], [-6.152, 1.776, -4.726], [-1.524, -0.893, -4.718], [-3.081, 1.769, -4.721], [-4.623, 4.438, -4.714], [-6.152, -3.552, -2.836], [-1.538, 4.44, -2.836], [-4.614, -0.888, -2.836], [-6.152, 1.776, -2.836], [-1.538, -0.888, -2.836], [-3.076, 1.776, -2.836], [-4.614, 4.44, -2.836], [-4.614, -2.664, -2.205], [-6.152, 0.0, -2.205], [-3.076, 0.0, -2.205], [-4.614, 2.664, -2.205], [0.0, 0.0, -2.205], [-1.538, 2.664, -2.205], [-3.076, 5.327, -2.205], [-4.614, -2.664, -0.312], [-6.152, 0.0, -0.312], [-3.076, 0.0, -0.312], [-4.614, 2.664, -0.312], [0.0, 0.0, -0.312], [-1.538, 2.664, -0.312], [-3.076, 5.327, -0.312], [-6.152, -3.552, 0.312], [-1.538, 4.44, 0.312], [-4.614, -0.888, 0.312], [-6.152, 1.776, 0.312], [-1.538, -0.888, 0.312], [-3.076, 1.776, 0.312], [-4.614, 4.44, 0.312], [-6.152, -3.552, 2.199], [-1.538, 4.44, 2.199], [-4.614, -0.888, 2.199], [-6.152, 1.776, 2.199], [-1.538, -0.888, 2.199], [-3.076, 1.776, 2.199], [-4.614, 4.44, 2.199], [-1.538, 0.888, 2.83], [-3.076, 3.552, 2.83], [-6.152, -1.776, 2.83], [-1.538, 6.215, 2.83], [-3.076, -1.776, 2.83], [-4.614, 0.888, 2.83], [-6.152, 3.552, 2.83], [-1.539, 0.889, 4.724], [-3.073, 3.554, 4.724], [-6.149, -1.778, 4.728], [-1.534, 6.216, 4.73], [-3.072, -1.773, 4.728], [-4.618, 0.892, 4.728], [-6.152, 3.552, 4.731], [-6.155, -3.556, 5.353], [-1.533, 4.439, 5.349], [-4.613, -0.884, 5.344], [-6.154, 1.78, 5.364], [-1.531, -0.884, 5.348], [-3.078, 1.778, 5.342], [-4.611, 4.439, 5.344], [-4.61, -0.882, 7.233], [-4.607, 4.44, 7.232], [-3.082, 1.777, 7.228], [-1.531, 4.437, 7.24], [-1.526, -0.88, 7.239], [-6.164, -3.559, 7.252], [-6.156, 1.782, 7.274], [-4.613, -2.664, 7.836], [-3.064, 0.004, 7.854], [-3.068, 5.338, 7.856], [-6.147, -0.004, 7.877], [-1.558, 2.66, 7.867], [-4.602, 2.669, 7.879], [-0.01, 0.002, 7.915], [-4.615, -2.675, 9.715], [-6.143, -0.005, 9.751], [-3.071, 5.336, 9.74], [-3.048, -0.001, 9.745], [-1.594, 2.648, 9.779], [-4.584, 2.678, 9.798], [-0.021, -0.003, 9.863], [-4.531, -0.933, 10.369], [-4.605, 4.465, 10.392], [-6.163, -3.46, 10.376], [-1.587, 4.409, 10.394], [-6.121, 1.813, 10.41], [-3.103, 1.72, 10.507], [-1.594, -0.929, 10.527], [-6.128, -0.108, 11.743], [-6.177, -4.921, 12.013], [-3.104, -2.154, 12.205], [-3.715, 0.324, 12.501], [-0.674, 2.917, 12.543], [-5.431, 2.095, 12.666], [-2.28, 4.759, 12.673], [-4.954, -1.464, 12.726], [-1.813, 1.116, 12.701], [-4.305, 3.959, 12.711], [-7.279, 1.165, 12.861], [-1.531, -0.864, 13.214], [-4.698, -3.512, 13.27], [-3.069, 2.518, 13.416], [-6.155, -0.19, 14.013], [-2.697, 0.538, 14.357], [-3.862, -1.222, 14.46], [-4.995, 3.189, 14.386], [-0.801, 1.397, 14.441], [-5.81, -2.176, 14.444], [-3.873, 4.936, 14.478], [-6.946, 2.29, 14.531], [-1.95, 5.8, 14.496], [-1.644, 3.737, 15.041], [-4.552, 1.244, 14.992], [-1.623, -0.864, 15.635], [-4.689, -3.539, 15.675], [-2.761, 5.105, 16.248], [-5.834, 2.448, 16.262], [-2.372, 1.538, 16.242], [-5.455, -1.132, 16.254], [-7.006, 0.657, 16.271], [-3.929, 3.345, 16.25], [-3.54, -0.208, 16.258], [-6.625, -2.884, 16.257], [-6.247, -4.89, 16.883], [-3.154, -2.219, 16.876], [-1.662, 3.738, 17.444], [-4.737, 1.07, 17.403], [-1.284, 1.722, 18.038], [-4.362, -0.942, 18.034], [-2.435, 6.186, 18.04], [-5.512, 3.515, 18.038], [-5.518, -2.687, 18.066], [-2.447, -0.028, 18.06], [-3.604, 4.393, 18.055], [-6.684, 1.736, 18.042], [-6.283, -0.268, 18.673], [-3.214, 2.377, 18.662], [-0.178, 0.372, 19.286], [-3.287, -2.326, 19.277], [-1.35, 6.358, 19.853], [-4.394, 3.683, 19.848], [-0.965, 2.763, 19.827], [-4.056, 0.098, 19.818], [-5.564, 1.913, 19.774], [-2.47, 4.59, 19.797], [-2.103, 1.017, 19.9], [-5.188, -1.675, 19.931]]}, "structure_relaxed_in_r2scan": {"lattice_angstrom": [[-1.538, 7.991, 0.0], [-6.152, -5.327, 0.0], [-3.068, -2.864, 34.258]], "species": ["Ni", "Ni", "Ni", "Ni", "B", "B", "B", "B", "Ni", "Ni", "Ni", "Ni", "Ni", "Ni", "Ni", "Ni", "Ni", "Ni", "Ni", "B", "Si", "Si", "Si", "Si", "Si", "Si", "Si", "C", "C", "C", "C", "C", "C", "C", "Si", "Si", "Si", "Si", "Si", "Si", "Si", "C", "C", "C", "C", "C", "C", "C", "Si", "Si", "Si", "Si", "Si", "Si", "Si", "C", "C", "C", "C", "C", "C", "C", "Si", "Si", "Si", "Si", "Si", "Si", "Si", "C", "C", "C", "C", "C", "C", "C", "Si", "Si", "Si", "Si", "Si", "Si", "Si", "C", "C", "C", "C", "C", "C", "C", "Si", "Si", "Si", "Si", "Si", "Si", "Si", "C", "C", "C", "C", "C", "C", "C", "Si", "Si", "Si", "Si", "Si", "Si", "Si", "C", "C", "C", "C", "C", "C", "C", "Si", "Si", "Si", "Si", "Si", "Si", "Si", "C", "C", "C", "C", "C", "C", "C", "Si", "Si", "Si", "Si", "Si", "Si", "Si", "Ni", "Ni", "Ni", "Ni", "Ni", "Ni", "Ni", "B", "B", "B", "B", "Ni", "Ni", "Ni", "Ni", "B", "Ni", "B", "Ni", "B", "Ni", "Ni", "B", "Ni", "Ni", "Ni", "Ni", "B", "B", "Ni", "Ni", "Ni", "Ni", "B", "B", "Ni", "Ni", "Ni", "Ni", "B", "B", "Ni", "Ni", "Ni", "Ni", "B", "B", "Ni", "Ni", "Ni", "Ni", "B", "B", "Ni", "Ni", "Ni", "Ni", "B", "B"], "cartesian_positions_angstrom": [[-4.839, -3.43, -13.706], [-1.755, -0.807, -13.607], [-3.372, 2.431, -13.178], [-6.238, -0.031, -13.172], [-2.058, 5.812, -12.822], [-6.047, -2.068, -12.786], [-3.006, 0.528, -12.749], [-5.193, 3.195, -12.701], [-7.071, 2.328, -12.698], [-4.075, 4.927, -12.676], [-0.993, 1.471, -12.582], [-4.101, -1.23, -12.551], [-1.84, 3.949, -12.193], [-4.563, 0.825, -11.229], [-4.758, -3.797, -11.102], [-2.189, 0.185, -10.949], [-4.026, 3.215, -10.935], [-1.283, 6.044, -10.942], [-5.993, -1.504, -10.906], [-0.142, 0.097, -10.927], [-5.959, 2.066, -9.898], [-4.145, -0.939, -9.84], [-1.876, 4.166, -9.827], [-0.444, 1.91, -9.791], [-2.959, 1.819, -9.674], [-4.611, 4.767, -9.605], [-3.052, 6.616, -9.624], [-6.127, 1.815, -7.961], [-4.556, -0.886, -7.917], [-6.201, -3.565, -7.911], [-1.586, 4.402, -7.904], [-3.084, 1.76, -7.818], [-1.516, -0.929, -7.808], [-4.645, 4.457, -7.77], [-6.153, -1.779, -7.322], [-1.502, 6.195, -7.28], [-4.624, 0.888, -7.276], [-6.188, 3.557, -7.259], [-1.541, 0.865, -7.224], [-3.095, 3.544, -7.196], [-3.071, -1.771, -7.158], [-1.54, 0.879, -5.338], [-3.08, 3.547, -5.321], [-6.146, -1.777, -5.39], [-1.519, 6.205, -5.368], [-3.077, -1.77, -5.298], [-4.626, 0.885, -5.364], [-6.169, 3.548, -5.354], [-6.155, -3.549, -4.732], [-1.528, 4.435, -4.733], [-4.624, -0.884, -4.724], [-6.153, 1.773, -4.728], [-1.525, -0.894, -4.719], [-3.083, 1.766, -4.723], [-4.625, 4.434, -4.716], [-6.152, -3.552, -2.836], [-1.538, 4.44, -2.836], [-4.614, -0.888, -2.836], [-6.152, 1.776, -2.836], [-1.538, -0.888, -2.836], [-3.076, 1.776, -2.836], [-4.614, 4.44, -2.836], [-4.614, -2.664, -2.205], [-6.152, 0.0, -2.205], [-3.076, 0.0, -2.205], [-4.614, 2.664, -2.205], [0.0, 0.0, -2.205], [-1.538, 2.664, -2.205], [-3.076, 5.327, -2.205], [-4.614, -2.664, -0.312], [-6.152, 0.0, -0.312], [-3.076, 0.0, -0.312], [-4.614, 2.664, -0.312], [0.0, 0.0, -0.312], [-1.538, 2.664, -0.312], [-3.076, 5.327, -0.312], [-6.152, -3.552, 0.312], [-1.538, 4.44, 0.312], [-4.614, -0.888, 0.312], [-6.152, 1.776, 0.312], [-1.538, -0.888, 0.312], [-3.076, 1.776, 0.312], [-4.614, 4.44, 0.312], [-6.152, -3.552, 2.199], [-1.538, 4.44, 2.199], [-4.614, -0.888, 2.199], [-6.152, 1.776, 2.199], [-1.538, -0.888, 2.199], [-3.076, 1.776, 2.199], [-4.614, 4.44, 2.199], [-1.538, 0.888, 2.83], [-3.076, 3.552, 2.83], [-6.152, -1.776, 2.83], [-1.538, 6.215, 2.83], [-3.076, -1.776, 2.83], [-4.614, 0.888, 2.83], [-6.152, 3.552, 2.83], [-1.538, 0.885, 4.721], [-3.072, 3.551, 4.72], [-6.148, -1.783, 4.724], [-1.532, 6.213, 4.727], [-3.072, -1.776, 4.726], [-4.618, 0.888, 4.727], [-6.15, 3.548, 4.729], [-6.153, -3.56, 5.354], [-1.531, 4.434, 5.349], [-4.613, -0.89, 5.348], [-6.153, 1.777, 5.368], [-1.529, -0.888, 5.349], [-3.077, 1.775, 5.342], [-4.609, 4.436, 5.347], [-4.609, -0.892, 7.232], [-4.605, 4.435, 7.23], [-3.078, 1.769, 7.222], [-1.527, 4.431, 7.234], [-1.523, -0.888, 7.235], [-6.156, -3.563, 7.248], [-6.152, 1.777, 7.278], [-4.609, -2.672, 7.851], [-3.063, -0.005, 7.851], [-3.063, 5.328, 7.856], [-6.143, -0.013, 7.887], [-1.552, 2.652, 7.867], [-4.594, 2.664, 7.885], [-0.008, -0.001, 7.918], [-4.603, -2.691, 9.724], [-6.134, -0.024, 9.755], [-3.059, 5.32, 9.733], [-3.037, -0.02, 9.722], [-1.584, 2.631, 9.767], [-4.567, 2.669, 9.794], [-0.006, -0.009, 9.857], [-4.506, -0.949, 10.404], [-4.587, 4.453, 10.425], [-6.153, -3.458, 10.395], [-1.585, 4.388, 10.403], [-6.102, 1.807, 10.406], [-3.093, 1.691, 10.492], [-1.59, -0.946, 10.51], [-6.125, -0.087, 11.732], [-6.235, -4.955, 11.986], [-3.131, -2.09, 12.197], [-3.732, 0.361, 12.525], [-0.689, 2.94, 12.56], [-5.461, 2.12, 12.648], [-2.289, 4.782, 12.653], [-4.976, -1.454, 12.753], [-1.842, 1.127, 12.71], [-4.322, 3.997, 12.679], [-7.296, 1.163, 12.894], [-1.544, -0.853, 13.271], [-4.712, -3.507, 13.254], [-3.09, 2.557, 13.43], [-6.161, -0.188, 14.007], [-2.707, 0.533, 14.395], [-3.869, -1.216, 14.459], [-5.012, 3.197, 14.385], [-0.817, 1.403, 14.431], [-5.812, -2.176, 14.46], [-3.889, 4.935, 14.467], [-6.946, 2.299, 14.529], [-1.968, 5.813, 14.503], [-1.654, 3.747, 15.033], [-4.569, 1.249, 14.983], [-1.628, -0.858, 15.656], [-4.69, -3.527, 15.646], [-2.775, 5.11, 16.264], [-5.837, 2.455, 16.254], [-2.377, 1.558, 16.239], [-5.458, -1.121, 16.257], [-7.021, 0.664, 16.263], [-3.941, 3.353, 16.242], [-3.54, -0.188, 16.235], [-6.621, -2.877, 16.252], [-6.238, -4.878, 16.871], [-3.158, -2.214, 16.87], [-1.661, 3.746, 17.43], [-4.745, 1.076, 17.395], [-1.278, 1.732, 18.029], [-4.36, -0.94, 18.029], [-2.424, 6.195, 18.06], [-5.505, 3.517, 18.041], [-5.514, -2.686, 18.059], [-2.452, -0.022, 18.04], [-3.591, 4.405, 18.028], [-6.676, 1.748, 18.025], [-6.278, -0.264, 18.673], [-3.216, 2.38, 18.658], [-0.175, 0.377, 19.268], [-3.272, -2.321, 19.259], [-1.352, 6.35, 19.86], [-4.391, 3.68, 19.828], [-0.955, 2.766, 19.816], [-4.045, 0.1, 19.802], [-5.579, 1.909, 19.774], [-2.472, 4.582, 19.774], [-2.101, 1.025, 19.873], [-5.188, -1.666, 19.902]]}}], "notes_on_the_results": {"notes": ["the search could add or remove atoms at the chemical potentials given, as if from a reservoir, and the interface energy includes what that gained; had the two crystals been their only source, with pure elements left over, the same cells would give 2.25 J/m², or less if those elements reacted in turn"]}, "run_times": ["structure search with the learned potential PET-MAD, 3 runs (198 to 242 atoms): 812 to 1,392 s each on 16 vCPUs (AMD EPYC, Intel Xeon).", "r²SCAN relaxation in our DFT code, 2 runs (198 to 220 atoms): 177 to 323 s each on 16 vCPUs (AMD EPYC).", "r²SCAN single point in our DFT code (220 atoms): 2,939 s on 16 vCPUs (AMD EPYC).", "r²SCAN single point in our DFT code (198 atoms): 182 s on 16 vCPUs (AMD EPYC)."]}